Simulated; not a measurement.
{"formula": "Ba5H4S2", "space_group": "R-3m", "property": "orbital make-up of the electronic states", "method": {"name": "r²SCAN+rVV10, with Löwdin's projections of the states", "program": "our DFT code", "known_error": "In our tests on 61 crystals, our DFT code and VASP agreed within 0.05 eV on a centre and 1 point on a share nine times in ten, but another choice of orbitals often changes a share by 10 to 60% of itself, and typically moves a centre by 0.1 eV, or by 0.3 for an early metal's d and 0.7 for a metal's p."}, "notes": ["Our DFT code projects the states on free atoms' orbitals, made orthogonal by Löwdin's method, and our own script averages over energy, so counts and shares are approximate.", "A shell's centre is the mean energy of the middle 80% of its filled states, over all its element's atoms, and its marks are the means around their 10% and 90% points. Its count includes its share of the bonds, so a formally empty shell has one too.", "Energies are from the Fermi level, and states are counted down to −12 eV, or −17 for Ba 5p and S 3p. A shell may have gaps between its marks, so its centre is a mean and needn't be a level. Weight in a distant band can pull a mark far out, and the centre too.", "Densities of states are of both spins, and are converged to about 5%, except beside narrow peaks and in dips. Those at the Fermi level are averaged over about 0.1 eV, so beside a steep edge they take in its tail.", "The rest of the states lies in shells that aren't named, such as most elements' outer s, or in no orbital, as between the atoms. Most metals' empty p shells aren't projected on, so their neighbours' counts and shares take in part of that weight.", "The empty d shell of Ba is projected on for the shares, and not for the counts.", "The d shell of Ba is wide enough to take in part of the neighbours' states, so its weight at the Fermi level can be too high.", "These states are calculated without spin–orbit coupling, which would split Ba 5p.", "The remaining notes are on the crystal's structure and ground state.", "r²SCAN+rVV10 can give a metal moments that are too large, or that the real one lacks, and can choose the wrong order."], "caution": "The crystal's structure or ground state is in some doubt; see the notes after the results.", "values": {"filled_shells": {"Ba 5p": {"electrons_per_atom": 6.0, "centre_eV": -13.97, "lower_mark_eV": -14.5, "upper_mark_eV": -13.3}, "H 1s": {"electrons_per_atom": 1.6, "centre_eV": -3.51, "lower_mark_eV": -4.1, "upper_mark_eV": -2.7}, "S 3p": {"electrons_per_atom": 5.5, "centre_eV": -2.96, "lower_mark_eV": -3.7, "upper_mark_eV": -2.6}}, "states_at_the_fermi_level_per_eV_per_atom": 0.36, "mean_states_per_eV_per_atom_in_ranges_from_the_fermi_level": {"−1.5 to 0 eV": 0.12, "−0.3 to 0 eV": 0.35, "0 to 0.3 eV": 0.17, "0 to 1.5 eV": 0.34}, "shares_at_the_fermi_level_percent": {"Ba 5d": 82, "H 1s": 2, "S 3p": 2, "the rest": 14}, "states_at_the_fermi_level_per_eV_per_atom_of_its_element": {"Ba 5d": 0.65, "H 1s": 0.024, "S 3p": 0.039}}, "structure": {"cell": {"a": 4.517, "c": 52.537}, "sites": [["Ba", "3a", 0, 0, 0], ["Ba", "6c", 0, 0, 0.1375], ["Ba", "6c", 0, 0, 0.2634], ["H", "6c", 0, 0, 0.0878], ["H", "6c", 0, 0, 0.1919], ["S", "6c", 0, 0, 0.3684]], "relaxed_in": "r²SCAN+rVV10", "starting_structure": "a calculated one from the Alexandria database"}, "ground_state": {"method": "r²SCAN+rVV10", "program": "our DFT code", "energy_above_hull_meV_per_atom": 56, "magnetic_order": "ferromagnetic", "kind_of_order_is_decided_in_this_method": false}, "notes_on_the_results": {"notes": ["Within 1.5 eV of the Fermi level the density of states, per eV and atom and averaged over about 0.1 eV, is highest (0.51) at +0.70 eV. Unaveraged, it is under 0.002, as in a gap or a very light band, from about −2.27 to −0.72 eV.", "The remaining notes are on the crystal's structure and ground state.", "The magnetic order is undecided, since a rougher run with opposed spins, which are slight within the atomic spheres, ended near or below parallel spins and wasn't followed up."]}, "run_times": {"this_property": ["Our DFT code, r²SCAN+rVV10 single point with density of states, 2 runs (11 atoms, 9×9×9 k-mesh, 17×17×17 k-mesh for the density of states, spin-polarised): 2.9 to 3.2 min each on 16 vCPUs (Intel Xeon).", "Of these, the runs added for the analysis of the shells (methods run: r²SCAN+rVV10) used 51 vCPU-minutes.", "Of these, the runs added for the analysis of the Fermi level (methods run: r²SCAN+rVV10) used 46 vCPU-minutes.", "A calculation may also rest on runs that weren't added for it."]}}